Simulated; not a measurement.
{"formula": "Ba2InAsS5", "space_group": "Cmc2_1", "property": "Pockels effect", "method": {"name": "r²SCAN perturbation theory for χ⁽²⁾, the Raman tensors and the Born charges, and r²SCAN+rVV10 finite displacements for the vibrations at Γ, in a clamped cell at 0 K and at low optical frequency", "program": "The DFT code, with our own scripts for combining those by Veithen, Gonze and Ghosez's formula", "known_error": "In our tests of χ⁽²⁾, from which the electrons' part follows, on 17 crystals with gaps over 1.5 eV in r²SCAN, a main entry was typically 15% from the one measured with infrared light and at worst 3 times it, in NaNO₂, and small entries were far rougher."}, "notes": ["The electrons' response keeps r²SCAN's own gap, which is about 1.7 eV on its k-mesh, though a mesh can miss the band edges. The electrons' part of r doesn't rest on the vibrations, and is given for its own best directions.", "The remaining notes are on the crystal's structure and ground state.", "The gap in r²SCAN+rVV10 is typically 20 to 30% too narrow, by our tests."], "values": {"largest_r_pm_per_V": null, "largest_n3r_pm_per_V": null, "largest_n3r_over_the_permittivity_along_the_field_pm_per_V": null, "largest_electrons_part_pm_per_V": 0.8, "refractive_indices_for_light_polarised": {"along a": 2.833, "along b": 2.402, "along c": 2.447}}, "structure": {"cell": {"a": 4.073, "b": 18.028, "c": 12.615}, "sites": [["Ba", "4a", 0, 0.114, 0], ["Ba", "4a", 0, 0.1327, 0.3904], ["As", "4a", 0, 0.2243, 0.6716], ["In", "4a", 0, 0.4357, 0.2366], ["S", "4a", 0, 0.0431, 0.6294], ["S", "4a", 0, 0.2836, 0.0458], ["S", "4a", 0, 0.3082, 0.3194], ["S", "4a", 0, 0.3475, 0.6921], ["S", "4a", 0, 0.4974, 0.905]], "relaxed_in": "r²SCAN+rVV10", "starting_structure": "a guess, made by putting other elements into a known structure and scaling its cell"}, "ground_state": {"method": "r²SCAN+rVV10", "program": "dft", "energy_above_hull_meV_per_atom": 50, "magnetic_order": "none"}, "notes_on_the_results": {"notes": ["No r is given. A vibration at Γ is imaginary, at 151i cm⁻¹, so in r²SCAN+rVV10 the crystal would distort, unless zero-point motion or heat holds it. The ions' response is given only at a minimum. That vibration's kinetic energy is 56% As and 44% S. Moving the atoms along the vibration at 151i cm⁻¹ would lower the space group to Cc."]}, "run_times": {"this_property": ["r²SCAN DFPT Raman tensors and χ⁽²⁾ with their ground state (18 atoms, 20 k-points, 160-point k-mesh for the density and further k-points of its own for the field's response): 8.6 min on 16 vCPUs (Intel Xeon).", "r²SCAN+rVV10 finite-difference Γ-point phonons with their ground state (18 atoms, 40 k-points): 6.2 min on 16 vCPUs (Intel Xeon).", "r²SCAN DFPT permittivity and Born charges with their ground state (18 atoms, 40 k-points, further k-points of its own for the field's response): 66 s on 16 vCPUs (Intel Xeon).", "Together these used 4.2 vCPU-hours."]}}